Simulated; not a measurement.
{"formula": "Co3Ni2", "space_group": "P4/mmm", "property": "magnetocrystalline anisotropy and orbital moments", "method": {"name": "r²SCAN with spin–orbit coupling, in the projected form, by second variation, summed by tetrahedra", "program": "dft", "known_error": "On 20 ferromagnetic metals in our tests, given their measured structures and orders, it had the measured easy direction for 16 and the anisotropy constant within a factor of two for 10, but another order can reverse its sign. r²SCAN has no unique form for spins that can tilt. On 60 random magnets with small cells, in the DFT code but with smearing, older PAW data and coarser k-meshes, the spin–orbit part in its multicollinear form, which we trust less, differed from the projected form's by a median of 21%, and had the other sign for 6. In the projected form, second variation came within 10% of self-consistent runs for 56 of the 58 of those that had both."}, "notes": ["The anisotropy field is 2K/M, the magnetic hardness is √(K/μ₀M²), and the bound on the energy product is for a coercivity as large as that field.", "The anisotropy is for 0 K, and includes the dipolar energy. We haven't tested the orbital moments against measurements.", "An element's sites are numbered as they come in the structure.", "The remaining notes are on the crystal's structure and ground state.", "r²SCAN puts the magnetic metals Cr, Fe and Co too low in energy beside many of their compounds, so one that has been made can seem unstable, most of all where that element is among its competing phases.", "r²SCAN can give a metal moments that are too large, or that the real one lacks, and can choose the wrong order."], "structure": {"cell": {"a": 2.445, "c": 17.845}, "sites": [["Co", "1a", 0, 0, 0], ["Co", "1d", 0.5, 0.5, 0.5], ["Co", "2g", 0, 0, 0.2006], ["Co", "2g", 0, 0, 0.401], ["Ni", "2h", 0.5, 0.5, 0.1004], ["Ni", "2h", 0.5, 0.5, 0.3008]], "relaxed_in": "r²SCAN", "starting_structure": "a guess, made by putting other elements into another crystal's structure, and relaxing or resizing it with learned potentials"}, "values": {"anisotropy_constant_MJ_per_m3": 0.5, "anisotropy_energy_meV_per_magnetic_atom": 0.033, "easy_axis": "c", "direction_is_clear_of_the_k_point_error": true, "anisotropy_field_T": 0.82, "magnetic_hardness_parameter": 0.52, "bound_on_the_energy_product_kJ_per_m3": 464, "spin_magnetisation_T": 1.53, "orbital_moments_μB": {"spins along c": {"Co1": 0.081, "Co2": 0.075, "Co3": 0.084, "Co4": 0.077, "Ni1": 0.048, "Ni2": 0.045}, "spins along a": {"Co1": 0.074, "Co2": 0.07, "Co3": 0.075, "Co4": 0.079, "Ni1": 0.04, "Ni2": 0.042}}}, "measured": ["Measured on Ni0.4Co0.6 (alloy, fcc, Fm-3m): saturation magnetisation 1.4 T."], "ground_state": {"method": "r²SCAN", "program": "dft", "energy_above_hull_meV_per_atom": 20, "magnetic_order": "ferromagnetic"}, "notes_on_the_results": {"notes": ["Spin–orbit coupling is added to the collinear state by second variation. In r²SCAN the spin moments within atomic spheres are Co1 2.00, Co2 1.90, Co3 2.01, Co4 1.98, Ni1 0.78, Ni2 0.76 μB. The magnetic atoms are taken to be those of Co1, Co2, Co3, Co4, Ni1 and Ni2.", "The easy axis is c. Spins at right angles to it, along a, cost 0.0330 meV per magnetic atom more, so K = 0.50 MJ/m³, to within about 0.02 from the k-points and how they are summed.", "In meV per magnetic atom, the energy along a less that along c is made of +0.042 from spin–orbit coupling in second variation with smearing, −0.002 from removing the smearing and −0.007 from the dipolar fields between the atoms (without a sample's shape). Half the change in each element's spin–orbit energy is Co +0.025, Ni +0.017. That splits what two elements cause together equally between them, and would add up to the first part if second order were exact.", "Orbital moments are means over a site's atoms, projected on orthogonalised (Löwdin) atomic orbitals, in second variation, and positive where parallel to the atom's spin.", "The dipolar part is summed over the spin density of the run without spin–orbit coupling. It leaves out each atom's field on itself, taking an atom to be all the points that lie nearest to it.", "In its projected form, r²SCAN sees the spin density only along the direction that is being tested, so a tilt of the spins away from that direction has no exchange field.", "The finest k-mesh has 18,225 points. The directions' energies are summed on it by tetrahedra, which have no smearing but converge more slowly with the k-mesh. The density, the spin and orbital moments and the elements' shares have a Gaussian smearing of 0.1 eV. The PAW data and the cutoff, of 561 eV, are the defaults of the DFT code."]}, "run_times": {"this_property": ["r²SCAN single point (10 atoms, 675 k-points, spin-polarised): 1.7 min on 4 vCPUs (Intel Xeon).", "NumPy and SciPy, dipolar sum over the spin density: 13 s on 4 vCPUs (Intel Xeon).", "r²SCAN single point with force-theorem magnetic anisotropy, continued from the converged state, 2 runs (10 atoms, 675 k-points, spin-polarised): 20 min (5,400-point k-mesh for the non-self-consistent bands) and 35 min (18,225-point k-mesh for the non-self-consistent bands) on 4 vCPUs (Intel Xeon).", "Together these used 3.8 vCPU-hours."]}}